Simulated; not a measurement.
{"formula": "ZrNbSi", "space_group": "I4/mmm", "property": "electric field gradients and quadrupole couplings", "method": {"name": "r²SCAN", "program": "dft", "known_error": "In our tests on 74 crystals, 83 quadrupole couplings of various elements lay typically 10% from the measured ones, and within 25% four times in five, though small ones can be far off."}, "notes": ["The gradients are for atoms at rest. Vzz is the tensor's principal value of largest size. A coupling is the size of eQVzz/h, for the isotope's tabulated quadrupole moment Q (Stone, IAEA, INDC(NDS)-0833, 2021)."], "caution": "Some of these results are doubtful; see the notes after them.", "structure": {"cell": {"a": 3.831, "c": 14.814}, "sites": [["Zr", "4e", 0, 0, 0.1778], ["Nb", "4c", 0, 0.5, 0], ["Si", "4e", 0, 0, 0.3665]], "relaxed_in": "r²SCAN", "starting_structure": "a calculated one from the Alexandria database"}, "values": {"sites": {"Zr": {"Vzz_1e21_V_per_m2": -5.16, "asymmetry": 0.0, "isotope": "91Zr", "quadrupole_coupling_size_MHz": 22.0, "highest_NQR_line_MHz": 6.59}, "Nb": {"Vzz_1e21_V_per_m2": -3.76, "asymmetry": 0.39, "Vzz_axis": "along c", "isotope": "93Nb", "quadrupole_coupling_size_MHz": 29.1, "highest_NQR_line_MHz": 4.79}, "Si": {"Vzz_1e21_V_per_m2": -0.92, "asymmetry": 0.0}}}, "ground_state": {"method": "r²SCAN", "program": "dft", "energy_above_hull_meV_per_atom": 6, "magnetic_order": "none"}, "notes_on_the_results": {"notes": ["By Löwdin's projections, Nb's d orbitals hold 4.41 electrons, and dxy + dx²−y² − (dxz + dyz)/2 − dz² is +0.13, with z along the axis of Vzz. These counts move charge from anions to cations, so they compare only between sites with like neighbours, and to about 0.03 electron. A positive imbalance makes Vzz more positive, but uneven p orbitals, which aren't counted, often outweigh it.", "At Zr and Si, a coarser mesh of k-points may change the gradient by up to a quarter, or by 0.04 × 10²¹ V/m² where it is small.", "The remaining notes are on the crystal's structure and ground state.", "The crystal lies 6 meV per atom above another structure of this formula, one from OQMD in space group Pnma."]}, "run_times": {"this_property": ["r²SCAN single point with electric field gradients (6 atoms, 3,888 k-points): 14 s on 16 vCPUs (Intel Xeon).", "r²SCAN single point with electric field gradients (6 atoms, 1,728 k-points): 14 s on 4 vCPUs (Intel Xeon).", "r²SCAN single point (6 atoms, 800 k-points): 15 s on 4 vCPUs (Intel Xeon).", "Together these used 5.7 vCPU-minutes."]}}